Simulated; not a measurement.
{"formula": "Ga2SbAs", "space_group": "P-4m2", "property": "point defect", "of": {"defect": "O on Sb's site"}, "method": {"name": "DD-RSH-CAM supercell at one k-point, with the atoms held where r²SCAN+rVV10 left them after a search in PBEsol, and corrected for its size", "program": "Our DFT code for the hybrid's energies, with VASP 6.6.1 for the search and the defect's orbitals, our DFT code for the band gap and the permittivities, and pydefect 0.10.1 for the correction", "known_error": "Seventeen donors' levels were 0.19 eV from measured ones on average, but the six deeper than 0.1 eV were 0.4 off and the worst 1.7. Those checks against measurement, and any on this hybrid's levels in the notes, took its energies from VASP, and weren't repeated with our DFT code's, which are used here."}, "notes": ["Charges from +1 to −3 were calculated, in a supercell of 48 atoms whose images lie 11.0 Å apart. There, at one mean-value k-point, away from Γ, VASP relaxed 18 defect structures with PBEsol, and then, with r²SCAN+rVV10, the best at each charge that the defect held. A relaxation stops, often at its first step in the second functional, once it is predicted to gain under 4 meV more in the first or 8 meV in the second, and that gain is counted. One that runs out of steps may have up to 50 meV left. The size correction (after Kumagai and Oba) uses a static permittivity of 15.9. Across a direct gap of only 0.32 eV that permittivity may be too large, and so the correction too small.", "Only the nearest neighbours are listed, so longer bonds may be left out.", "The remaining notes are on the crystal's structure and ground state.", "The ground state's two gaps alone don't show whether spin–orbit coupling has inverted the bands.", "With spin–orbit coupling a gap in r²SCAN+rVV10 is usually too narrow, unless the bands are inverted, so it needn't be nearer the real one than the gap without."], "caution": "Some of these results are doubtful; see the notes after them.", "values": {"host_band_gap_eV": 0.69, "stable_charges": [1, -1], "further_charges_may_be_stable": true, "transition_levels": [{"charges": "+1/-1", "above_valence_band_eV": 0.08, "below_conduction_band_eV": 0.61}]}, "structure": {"cell": {"a": 4.157, "c": 5.88}, "sites": [["Ga", "2g", 0, 0.5, 0.2672], ["Sb", "1a", 0, 0, 0], ["As", "1c", 0.5, 0.5, 0.5]], "relaxed_in": "r²SCAN+rVV10", "starting_structure": "an ordered model of a disordered alloy, made by putting other elements into a structure from the Materials Project or the Crystallography Open Database and relaxing it with the learned potential PET-OMat"}, "ground_state": {"method": "r²SCAN+rVV10", "program": "our DFT code", "energy_above_hull_meV_per_atom": 35, "magnetic_order": "none"}, "notes_on_the_results": {"notes": ["VASP then ran DD-RSH-CAM on three of the defect's structures and on the perfect cell, with the atoms held. Those are the states that were stable in r²SCAN or might become so, and the hybrid hasn't tested any other charge. The valence-band top is the perfect cell's highest level, moved by r²SCAN's step from its k-point to the true top, and the gap of 0.7 eV is DD-RSH-CAM's by our DFT code. These values leave out spin–orbit coupling, which narrows the ground state's gap by 0.18 eV. DD-RSH-CAM's share of exact exchange falls from 100% at short range to 7% at long range, which is the inverse of the crystal's electronic permittivity, and is half way between at 0.4 Å. Our DFT code then ran each of VASP's DD-RSH-CAM supercells again, with its own PAW files, starting from VASP's spins, and sought no other spin. The hybrid's energies and forces, the potentials for its size corrections and the perfect cell's levels are all our DFT code's. VASP's runs give only the shapes and heights of the defect's orbitals, which decide whether a state counts, and the atoms' shares of the spin.", "As the Fermi level rises through the gap, the defect's charge goes from +1 to −1. (+1/−1) lies 0.08 eV above the valence-band top and 0.61 eV below the conduction-band bottom. It takes more than one electron at once, but there the charge 0 lies 0.06 eV higher by a hydrogen-like estimate, so near that a negative U isn't shown.", "Counting from the valence-band top, the study from r²SCAN+rVV10's energies, in HSE06's gap of 0.7 eV, has (+1/−1) at 0.05 eV. That puts (+1/−1) 0.61 eV below HSE06's conduction-band bottom.", "At a charge of +1, it has 4 Ga at 2.16 to 2.20 Å, where Sb had 4 Ga at 2.61 Å. At a charge of −1, it has 3 Ga at 1.93 to 2.20 Å, where Sb had 4 Ga at 2.61 Å (of which 1 Ga is now 3.10 Å away), and lies 0.8 Å off the site, and one Ga atom has moved 1.1 Å towards the defect's site.", "The level (+1/−1) lies so near the valence-band top that the charge +1 may not be stable.", "The remaining notes are on the crystal's structure and ground state.", "In r²SCAN+rVV10, a gap as narrow as this crystal's is often half the real one, or less."]}, "run_times": {"this_property": ["Our DFT code, r²SCAN DFPT permittivity and Born charges with their ground state (4 atoms, 392 k-points, 4,400-point k-mesh for the density and further k-points of its own for the field's response): 1.7 min on 4 vCPUs (AMD EPYC).", "Our DFT code, RPA@r²SCAN dielectric matrix at one q-point with its ground state (4 atoms, 4 k-points, 912 empty bands, 150 eV screening cutoff): 7 s on 16 vCPUs (AMD EPYC).", "Our DFT code, DD-RSH-CAM single point (4 atoms, 245 k-points): 32 s on 16 vCPUs (AMD EPYC).", "Our DFT code, DD-RSH-CAM's screened stand-in single point with band energies (4 atoms, 245 k-points, bands at 3 k-points): 53 s on 16 vCPUs (AMD EPYC).", "Our DFT code, r²SCAN single point, 2 runs (4 atoms): 5 s (96 k-points) and 7 s (392 k-points) on 4 vCPUs (AMD EPYC).", "Our DFT code, r²SCAN single point with band energies, 4 runs (4 atoms): from 7 s (216 k-points, bands at 13 k-points) to 9 s (216 k-points, bands at 138 k-points) on 4 vCPUs (AMD EPYC), summing to 30 s.", "Our DFT code, HSE06 single point with band energies (4 atoms, 245 k-points, bands at 3 k-points): 44 s on 16 vCPUs (AMD EPYC).", "Our DFT code, r²SCAN DFPT Γ-point phonons, permittivity and Born charges with their ground state (4 atoms, 392 k-points, 4,400-point k-mesh for the density and further k-points of its own for the field's response): 47 s on 16 vCPUs (AMD EPYC).", "pydefect, finite-size charge corrections, 23 runs: 2 to 4 s each on 4 vCPUs, summing to 54 s.", "Our DFT code, DD-RSH-CAM single point of a supercell, 4 runs (48 atoms, 1 k-point): from 3.5 min to 7.5 min (spin-polarised) on 4 vCPUs (Intel Xeon), summing to 19 min.", "Its runs, timed or not, include those on the perfect crystal, and the semilocal search for the defect's structures."]}}